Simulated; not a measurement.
{"formula": "InGa2As3", "space_group": "Cc", "property": "spontaneous polarisation and its reversal", "method": {"name": "r²SCAN+rVV10, with a search for a non-polar structure from which the Berry phase could be followed, at 0 K", "program": "The DFT code, with our own scripts for that search", "known_error": "The error of these figures isn't known, since our tests against measurement counted no such run."}, "notes": ["Of six far references that were found, DFT was given only the two that a learned potential, PET-OMat, chose after relaxing each itself. No value here is the potential's.", "References were sought only in the crystal's primitive cell. An antipolar order that needs a larger cell wasn't tried, and could lie far lower, even below the crystal.", "The search can miss a real ferroelectric, as in our tests it did NaNO₂, which reverses by turning its groups."], "caution": "Some of these results are doubtful; see the notes after them.", "values": {"spontaneous_polarisation_μC_per_cm2": null, "switching_barrier_upper_bound_meV_per_atom": null, "polar_well_depth_upper_bound_meV_per_atom": null, "ideal_switching_field_upper_bound_MV_per_cm": null}, "structure": {"cell": {"a": 7.085, "b": 12.295, "c": 7.073, "beta": 109.27}, "sites": [["In", "4a", 0, 0.086, 0], ["Ga", "4a", 0.0003, 0.417, -0.0001], ["Ga", "4a", 0.4992, 0.246, -0.0006], ["As", "4a", 0.364, 0.4071, 0.1102], ["As", "4a", 0.3675, 0.2399, 0.6302], ["As", "4a", 0.3918, 0.0817, 0.1321]], "relaxed_in": "r²SCAN+rVV10", "starting_structure": "a calculated one from the Alexandria database"}, "ground_state": {"method": "r²SCAN+rVV10", "program": "dft", "energy_above_hull_meV_per_atom": 11, "magnetic_order": "none"}, "notes_on_the_results": {"notes": ["This run failed a check, so its figures are only in these notes, as calculated, and aren't given as values. The non-polar structure that was found is so distant that, without a firm path to it, it says little of the polar well.", "No polarisation or barrier is given. The reference is a non-polar structure halfway to the reversed crystal, but it has no gap, or one under 0.15 eV, in r²SCAN+rVV10 (whose gaps are usually too narrow). Each atom is taken straight to a nearby place of its kind in the reversed copy, so routes on which a group turns far, and most on which layers slide, aren't tried.", "Relaxed with its symmetry held, the reference has space group C2/c, and came out 247 meV per atom above the crystal.", "With its own axes and origin, it has a = 12.592 Å, b = 7.273 Å, c = 7.763 Å and beta = 122.84°, with In at 4e (0, 0.0572, 0.25), Ga at 8f (0.1457, 0.4318, 0.6621), As at 4e (0, 0.4323, 0.25) and As at 8f (0.1596, 0.0996, 0.6752).", "Another reference, in space group C2/c, lies 549 meV per atom above the crystal. It gives no polarisation, since it has no gap, or one under 0.15 eV, in r²SCAN+rVV10 (whose gaps are usually too narrow).", "The search found only far references, which take a large shear, or a shift of over 1.2 Å for some atom or 0.56 Å as a root mean square. A real crystal may well not switch by so long a route.", "The remaining notes are on the crystal's structure and ground state.", "At its size, the gap in r²SCAN+rVV10 is typically 20 to 40% too narrow, by our tests, and can be under half the real one."]}, "run_times": {"this_property": ["The learned potential PET-OMat, screening of polarisation-switching paths (12 atoms, 6 paths): 32 s on 4 vCPUs (Intel Xeon).", "r²SCAN+rVV10 relaxation, 6 runs (12 atoms): from 14 s (4×4×4 k-mesh, 2 steps) to 95 s (4×4×4 k-mesh, 25 steps) on 16 vCPUs (AMD EPYC), summing to 4.3 min.", "r²SCAN+rVV10 single point (12 atoms, 324 k-points): 19 s on 16 vCPUs (AMD EPYC).", "r²SCAN+rVV10 single point with band energies, 4 runs (12 atoms, 100 k-points): from 13 s (bands at 15 k-points) to 24 s (bands at 259 k-points) on 16 vCPUs (AMD EPYC), summing to 69 s.", "Together these used 95 vCPU-minutes."]}}